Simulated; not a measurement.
{"formula": "CaPd3O4", "space_group": "Pm-3n", "property": "Seebeck coefficient against doping and temperature", "of": {"carriers": "holes"}, "method": {"name": "Boltzmann equation at a constant relaxation time, on HSE06's bands with spin–orbit coupling, as our own script fitted them to its levels and r²SCAN's", "program": "The DFT code and BoltzTraP2 26.3.1", "known_error": "In our tests on five undoped semimetals at 300 K, it had the wrong sign in two, and missed the measured coefficients by 8 to 79 μV/K, while it gave another, Fe₂VAl, a false gap of about 1 eV. In later tests with the DFT code on ScAs and WSi₂, whose bands overlap by over 1 eV, it had the right signs, and missed their small coefficients by up to 7 μV/K. In our tests on 16 doped crystals with gaps under 1 eV in r²SCAN, it missed 66 measured coefficients by 20 μV/K in the median, and nine in ten by under 70."}, "notes": ["BoltzTraP2 interpolated the bands from 175 k-points that symmetry leaves distinct, and misses further points near the edges by about 7 meV.", "Each mass is that of one parabolic band with as many holes and the same conductivity or Seebeck coefficient. Those are of the holes alone, and count the undoped crystal's own among them.", "While one sign of carrier conducts, the coefficient depends on how the relaxation time changes with energy, and not on its length. The second set of values has scattering in proportion to the density of states, which in doped crystals missed measurements by more, nearly always falling short, and sometimes had the wrong sign.", "Doping only moves the Fermi level in the static crystal's bands, which is crude at 10²¹ per cm³. Phonon drag and polarons are left out, and whether the crystal can be so doped or so heated isn't calculated."], "caution": "Some of these results are doubtful; see the notes after them.", "structure": {"cell": {"a": 5.762}, "sites": [["Ca", "2a", 0, 0, 0], ["Pd", "6c", 0.25, 0, 0.5], ["O", "8e", 0.25, 0.25, 0.25]], "relaxed_in": "r²SCAN", "starting_structure": "a measured one from the Crystallography Open Database"}, "values": {"seebeck_coefficient_microvolt_per_K": null}, "ground_state": {"method": "r²SCAN", "program": "dft", "energy_above_hull_meV_per_atom": 0, "magnetic_order": "none"}, "notes_on_the_results": {"notes": ["The fit to HSE06's levels misses by more than our check allows. So the figures are only a guide, and aren't counted as this crystal's values.", "The bands are r²SCAN's, corrected by a fit to HSE06's own levels at 58 k-points. Near the edges the fit misses a point that is left out of it by about 68 meV, on average.", "The bands have a gap of 0.31 eV, against an overlap of 0.06 eV in r²SCAN with spin–orbit coupling. HSE06 was made self-consistent on a thin k-mesh, which can widen a narrow gap by about 0.05 eV.", "Within 0.3 eV of their top, the valence bands have maxima at Γ (one valley, shared by 2 bands). Near the valence band's top the fit misses one of HSE06's own levels by 265 meV, so a valley there may be only the fit's, and the holes' masses and coefficients may be well off.", "If the real crystal has a gap, even HSE06 may leave it too narrow or closed, since the structure was relaxed without one, which can move the bonds that set it.", "The undoped crystal's own electrons and holes change the coefficient by 10 μV/K or more up to 10¹⁹ per cm³ at 600 K and up to 10²⁰ at 900 K, and the second set's often at heavier doping and lower temperature too. Those values hang on the gap, and on giving electrons and holes the same relaxation time.", "The undoped values hang on the gap, and the coefficient above all on the assumption that electrons and holes have the same relaxation time. At 300, 600 and 900 K the two sets disagree even in its sign, so the bands alone don't settle it. At 300 K they hold only for a perfect crystal, since a real one's defects can outnumber so few carriers.", "The highest power factor is sought among the dopings of 10¹⁷ to 10²¹ per cm³ that give the coefficient the carriers' own sign, and leave the Fermi level within 0.5 eV of the gap. At 600 and 900 K it is still rising at one of those limits. At 300 K its coefficient is under 100 μV/K in size, so the carriers' own conduction of heat would leave a poor thermoelectric.", "The remaining notes are on the crystal's structure and ground state.", "The ground state's bands, in r²SCAN, touch or overlap only slightly, and that functional can close a real gap."]}, "run_times": {"this_property": ["r²SCAN+SOC single point with band energies, 8 runs (16 atoms, 7×7×7 k-mesh): from 14 s (bands at 4 k-points) to 32 s (bands at 48 k-points) on 16 vCPUs (AMD EPYC), summing to 3.1 min.", "Gaussian-process model of a hybrid's correction to the bands, 5 runs: 1 to 2 s each on 4 vCPUs (AMD EPYC), summing to 7 s.", "HSE06+SOC single point with band energies, 8 runs (16 atoms, 3×3×3 k-mesh, light settings): from 1.7 min (bands at 6 k-points) to 3.5 min (bands at 9 k-points) on 16 vCPUs (AMD EPYC), summing to 18 min.", "BoltzTraP2, band interpolation and Boltzmann transport (16 atoms, 4 bands, 175 irreducible k-points): 6 s on 4 vCPUs (AMD EPYC).", "BoltzTraP2, band interpolation and search for valleys (16 atoms, 4 bands, 175 irreducible k-points): 5 s on 4 vCPUs (AMD EPYC).", "Together these used 5.7 vCPU-hours."]}}